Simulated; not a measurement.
{"formula": "FeV2O4", "space_group": "C2/c", "property": "the elastic constants, and the bulk, shear and Young's moduli, in a hybrid", "method": {"name": "small strains in a hybrid, starting from the crystal as relaxed in PBE0", "program": "dft", "run_in": "PBE0", "as_run": ["The DFT code strained the relaxed crystal in PBE0. Its stresses aren't corrected for its coarse k-mesh, since r²SCAN may not hold this insulator's state."], "by_quantity": ["elastic constant C₁₁, elastic constant C₁₂, elastic constant C₁₃, elastic constant C₃₃, elastic constant C₄₄, elastic constant C₆₆: PBE0; in the listed cell's axes, as a mean over any domains of the calculated I4_1/amd structure"], "in_general": "The crystal is strained slightly along each independent direction, in the hybrid that relaxed it and its own magnetic order. Each cell's atoms are relaxed on a coarse k-mesh, and r²SCAN's change of stress on a fine one corrects for that, except in a magnetic or correlated insulator, or where a strain nearly closes r²SCAN's gap. The moduli are Hill's means at 0 K. The DFT code relaxes the crystal and each strained cell's atoms, and gives the stresses. Our own scripts combine them and fit the constants."}, "notes": ["The DFT code strained the relaxed crystal in PBE0. Its stresses aren't corrected for its coarse k-mesh, since r²SCAN may not hold this insulator's state."], "values": {"bulk_modulus_in_GPa": 183, "shear_modulus_in_GPa": 60, "Young's_modulus_in_GPa": 161}, "structure": {"cell": {"a": 8.545, "b": 8.188, "c": 6.088, "beta": 134.55}, "sites": [["Fe", "4e", 0, 0.3749, 0.25], ["V", "4a", 0, 0, 0], ["V", "4c", 0.25, 0.25, 0], ["O", "8f", 0.0041, 0.244, 0.9747], ["O", "8f", 0.2207, 0.0061, 0.9602]], "relaxed_in": "PBE0", "starting_structure": "a measured one from the Crystallography Open Database"}, "notes_on_the_results": {"notes": ["Elastic constants in GPa (atoms relaxed under strains of about 1%, x along a and y in the plane of a and b): C₁₁ = 243, C₁₂ = 171, C₁₃ = 167, C₂₂ = 193, C₂₃ = 143, C₃₃ = 287, C₄₄ = 84.8, C₅₅ = 89.5, C₆₆ = 83.7, C₁₅ = 1.4, C₂₅ = 0.6, C₃₅ = −2.0, C₄₆ = 0.1.", "A polycrystal, by Hill's mean: bulk modulus 183 GPa, shear modulus 59.6 GPa, Young's modulus 161 GPa, Poisson's ratio 0.35."]}, "run_times": {"this_calculation": ["PBE0 relaxation in a fixed cell for the elastic constants, 9 runs (14 atoms, 75 k-points, spin-polarised): from 13 min (5 steps) to 70 min (7 steps) on 16 vCPUs, summing to 5.4 h."]}}